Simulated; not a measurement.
{"formula": "La3PdSn3", "space_group": "C2/m", "property": "electric field gradients and quadrupole couplings", "method": {"name": "r²SCAN", "program": "our DFT code", "known_error": "In our tests on 74 crystals, none a known magnet or with a U, 83 quadrupole couplings lay typically 10% from the measured ones, but small ones can be far off, and in four salts with nearly degenerate d orbitals Fe's Mössbauer splittings were mostly 1.6 to 3 times too large."}, "notes": ["The gradients are for atoms at rest. Vzz is the tensor's principal value of largest size. A coupling is the size of eQVzz/h, for the isotope's tabulated quadrupole moment Q (Stone, IAEA, INDC(NDS)-0833, 2021). A site's number counts its element's sites in the structure's order.", "Spin–orbit coupling is left out, which can move the gradients at and beside Sn. In our tests it moved some heavy elements' by next to nothing, and Bi's in Bi₂Se₃ by over half.", "The gradient at Pd is what is left of large parts that cancel. In our repeats of gradients over 0.3 × 10²¹ V/m² that passed our other checks, our DFT code's and VASP's sizes differed by over a quarter at 3 of 36 sites of Pd and 12 of 55 of Pt.", "The gradients are those of the magnetic state, whose order, uneven filling of the orbitals or slight distortion can give a site a gradient or an asymmetry that the structure's symmetry forbids. Where it makes a site's atoms differ, the largest is given. An NQR line leaves out the hyperfine field of that order, which would split it.", "The remaining notes are on the crystal's structure and ground state.", "r²SCAN can give a metal moments that are too large, or that the real one lacks, and can choose the wrong order."], "caution": "Some of these results are doubtful; see the notes after them.", "structure": {"cell": {"a": 11.656, "b": 4.752, "c": 15.664, "beta": 110.34}, "sites": [["La", "4i", 0.0389, 0, 0.3858], ["La", "4i", 0.0991, 0, 0.9231], ["La", "4i", 0.2458, 0, 0.2345], ["Pd", "4i", 0.2496, 0, 0.609], ["Sn", "4i", 0.3598, 0, 0.4598], ["Sn", "4i", 0.3782, 0, 0.922], ["Sn", "4i", 0.4621, 0, 0.763]], "relaxed_in": "r²SCAN", "starting_structure": "a guess, made by putting other elements into a known structure and scaling its cell"}, "values": {"sites": {"La1": {"Vzz_1e21_V_per_m2": 3.67, "asymmetry": 0.77, "Vzz_axis": "at 51° to its shortest bond (to Sn)", "isotope": "139La", "quadrupole_coupling_size_MHz": 18.3, "highest_NQR_line_MHz": 3.68}, "La2": {"Vzz_1e21_V_per_m2": -2.27, "asymmetry": 0.44, "Vzz_axis": "at 83° to its shortest bond (to Sn)", "isotope": "139La", "quadrupole_coupling_size_MHz": 11.3, "highest_NQR_line_MHz": 2.38}, "La3": {"Vzz_1e21_V_per_m2": -4.44, "asymmetry": 0.46, "Vzz_axis": "towards a neighbouring Sn", "isotope": "139La", "quadrupole_coupling_size_MHz": 22.1, "highest_NQR_line_MHz": 4.63}, "Pd": {"Vzz_1e21_V_per_m2": 5.29, "asymmetry": 0.21, "isotope": "105Pd", "quadrupole_coupling_size_MHz": 84.5, "highest_NQR_line_MHz": 25.1}, "Sn1": {"Vzz_1e21_V_per_m2": 19.1, "asymmetry": 0.02}, "Sn2": {"Vzz_1e21_V_per_m2": -15.7, "asymmetry": 0.4}, "Sn3": {"Vzz_1e21_V_per_m2": 17.3, "asymmetry": 0.19}}}, "ground_state": {"method": "r²SCAN", "program": "our DFT code", "energy_above_hull_meV_per_atom": 14, "magnetic_order": "ferromagnetic", "kind_of_order_is_decided_in_this_method": false}, "notes_on_the_results": {"notes": ["At Pd, Sn1, Sn2 and Sn3, a coarser mesh of k-points may change the gradient by up to a quarter, or by 0.04 × 10²¹ V/m² where it is small.", "The remaining notes are on the crystal's structure and ground state.", "The magnetic order is undecided, since the lowest states are too close to rank with confidence."]}, "run_times": {"this_property": ["Our DFT code, r²SCAN single point with electric field gradients, 2 runs (14 atoms, spin-polarised): 62 s (288 k-points) and 2.0 min (540 k-points) on 16 vCPUs (AMD EPYC)."]}}